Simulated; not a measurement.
{"formula": "BaSrYNbO6", "space_group": "F-43m", "property": "phonon spectrum", "method": {"name": "harmonic phonons by finite displacements in r²SCAN", "program": "Our DFT code for the forces and phonopy 4.13 for the interpolation, with our own scripts for the force constants and sums", "known_error": "In our tests of r²SCAN, 11 of 136 crystals with a measured structure had an imaginary mode, and in 7 crystals whose lowest mode was at 20i to 73i cm⁻¹, VASP's lay within 9 cm⁻¹ of it."}, "notes": ["The force constants are from frozen waves at 8 distinct wavevectors, on a superlattice that is at least 23 Å across.", "The LO–TO splitting is from Born charges and ε∞ found by perturbation theory in our DFT code with r²SCAN.", "The zone's boundary is listed only where a wave doubles the cell.", "The dispersion's lines are in the reciprocal axes of the conventional cell, and run from Γ up to the wave that doubles the primitive cell. At ζ = 0 the longitudinal modes have their shift for that direction.", "A negative frequency is an imaginary one.", "The remaining notes are on the crystal's structure and ground state.", "In a wide-gap oxide of Ti, V, Nb, Ta, Mo or W, the gap in r²SCAN is typically 0 to 15% below the measured edge of absorption, by our tests."], "caution": "Some of these results are doubtful; see the notes after them.", "values": {"has_imaginary_modes": true, "most_imaginary_frequency_cm-1": -153, "most_imaginary_at": "Γ", "highest_frequency_cm-1": 832, "optical_frequencies_at_gamma_cm-1": [-153, -153, -153, -52, -52, -52, 100, 100, 100, 155, 155, 155, 201, 201, 201, 311, 311, 311, 372, 372, 372, 548, 548, 548, 574, 574, 832], "frequencies_at_zone_boundary_cm-1": {"X": [-137, -53, -53, 64, 75, 75, 88, 88, 133, 135, 157, 157, 196, 196, 196, 201, 201, 214, 312, 312, 353, 353, 397, 422, 538, 538, 540, 582, 737, 812], "L": [-104, -67, -67, 17, 17, 62, 80, 80, 90, 120, 120, 128, 202, 227, 227, 230, 230, 230, 305, 305, 338, 338, 382, 406, 555, 555, 572, 572, 772, 809]}, "dispersion_cm-1": {"(ζ, 0, 0)": {"ζ = 0": [-153, -153, -153, -52, -52, 0, 0, 0, 71, 100, 100, 127, 155, 155, 155, 201, 201, 293, 311, 311, 365, 372, 372, 381, 548, 548, 574, 574, 737, 832], "ζ = 1/2": [-145, -87, -87, -30, -30, 63, 63, 70, 103, 103, 106, 173, 177, 180, 180, 208, 208, 229, 312, 312, 362, 362, 381, 401, 543, 543, 563, 578, 743, 822], "ζ = 1": [-137, -53, -53, 64, 75, 75, 88, 88, 133, 135, 157, 157, 196, 196, 196, 201, 201, 214, 312, 312, 353, 353, 397, 422, 538, 538, 540, 582, 737, 812]}, "(ζ, ζ, 0)": {"ζ = 0": [-153, -153, -153, -52, -52, 0, 0, 0, 71, 100, 100, 127, 155, 155, 155, 201, 201, 293, 311, 311, 365, 372, 372, 381, 548, 548, 574, 574, 737, 832], "ζ = 1/2": [-109, -65, -65, 8, 41, 74, 78, 80, 100, 116, 117, 160, 172, 203, 209, 223, 229, 248, 299, 311, 341, 346, 389, 409, 541, 554, 572, 573, 759, 812], "ζ = 1": [-137, -53, -53, 64, 75, 75, 88, 88, 133, 135, 157, 157, 196, 196, 196, 201, 201, 214, 312, 312, 353, 353, 397, 422, 538, 538, 540, 582, 737, 812]}, "(ζ, ζ, ζ)": {"ζ = 0": [-153, -153, -153, -52, -52, 0, 0, 0, 71, 100, 100, 127, 155, 155, 155, 201, 201, 293, 311, 311, 365, 372, 372, 381, 548, 548, 574, 574, 737, 832], "ζ = 1/4": [-133, -116, -116, -41, -41, 62, 65, 65, 94, 106, 106, 136, 144, 188, 188, 225, 225, 274, 299, 299, 362, 362, 374, 394, 551, 551, 573, 573, 751, 824], "ζ = 1/2": [-104, -67, -67, 17, 17, 62, 80, 80, 90, 120, 120, 128, 202, 227, 227, 230, 230, 230, 305, 305, 338, 338, 382, 406, 555, 555, 572, 572, 772, 809]}}, "density_of_states": {"bin_width_cm-1": 50, "percent_of_modes": [3, 13, 10, 9, 11, 2, 10, 6, 3, 0, 5, 8, 0, 0, 1, 2, 3], "percent_imaginary": 11.8}, "mean_frequency_cm-1": null, "zero_point_energy_meV_per_atom": null, "vibrational_entropy_J_per_K_mol_atoms": null, "isochoric_heat_capacity_J_per_K_mol_atoms": null}, "structure": {"cell": {"a": 8.404}, "sites": [["Ba", "4a", 0, 0, 0], ["Sr", "4b", 0.5, 0.5, 0.5], ["Y", "4c", 0.25, 0.25, 0.25], ["Nb", "4d", 0.75, 0.75, 0.75], ["O", "24g", 0.5136, 0.25, 0.25]], "relaxed_in": "r²SCAN", "starting_structure": "a calculated one from the Materials Project"}, "ground_state": {"method": "r²SCAN", "program": "our DFT code", "energy_above_hull_meV_per_atom": 38, "magnetic_order": "none"}, "notes_on_the_results": {"notes": ["There are imaginary modes at 8 of the 8 wavevectors that were calculated. The lowest calculated mode is 153i cm⁻¹ at Γ. It has 100% of its kinetic energy on O. O moves furthest. So the crystal would distort at 0 K, unless zero-point motion prevents it. Heat can make such a structure stable, which harmonic phonons can't show.", "The optical frequencies at Γ are without the shift of the longitudinal modes, which takes none above the highest.", "The sums over the modes don't count as values, since they need every mode to be real. With every imaginary mode, which is 11.8% of all, taken as a real one of the same size, the sums over the zone give a mean frequency of 275 cm⁻¹, a zero-point energy of 51.1 meV per atom, and at 298 K an entropy of 28.8 and a heat capacity of 20.8 J/(K·mol of atoms). The lowest gap in the spectrum runs from 422 to 538 cm⁻¹.", "The remaining notes are on the crystal's structure and ground state.", "Another structure of this formula, one from the Materials Project in space group P-1, lies 25 meV per atom below the crystal."]}, "run_times": {"this_property": ["Our DFT code, r²SCAN single point, 20 runs: from 7 s (10 atoms, 4×4×4 k-mesh) to 26 s (20 atoms, 32 k-points) on 4 vCPUs, summing to 5.4 min.", "Our DFT code, r²SCAN single point, 44 runs (40 atoms, 16 k-points): 9 to 32 s each on 16 vCPUs, summing to 11 min.", "Our DFT code, r²SCAN DFPT permittivity and Born charges with their ground state (10 atoms, 4×4×4 k-mesh, further k-points of its own for the field's response): 14 s on 4 vCPUs (Intel Xeon).", "phonopy, phonon spectrum and thermal properties from given force constants (10 atoms): 4 s on 4 vCPUs (AMD EPYC).", "phonopy, phonon density of states from given force constants (10 atoms): 3 s on 4 vCPUs (AMD EPYC).", "phonopy, phonon dispersion from given force constants (10 atoms): 3 s on 4 vCPUs (AMD EPYC).", "Together these used 3.3 vCPU-hours."]}}